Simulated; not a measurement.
{"formula": "NaIn(TeO3)2", "space_group": "Pbca", "property": "relaxed structure and formation energy", "method": {"name": "r²SCAN", "program": "our DFT code", "known_error": "On oxides and halides in our tests, it missed measured formation enthalpies by 0.07 eV per atom and volumes by 1% on average. Its competing phases and elements may have used any of our builds. Put on one zero, their energies agreed within 0.13 meV per atom in nine of ten, but about one magnetic run in fifty ended in another state."}, "notes": ["A learned potential took the relaxation's first steps, and DFT finished it. No distortion of lower symmetry was looked for, except any that an order of spins or orbitals brings, so the crystal may be unstable against one.", "The values with spin–orbit coupling rest on a further run, with no atom moved. All the others leave it out. In our tests on six compounds, our DFT code and VASP differed by 0.01 eV per atom on average in the coupling's effect on the formation energy.", "The hull is built from a list of measured and predicted phases of these elements, in the same method. Most of those were relaxed by a learned potential and then loosely by DFT, which in a few left the potential's cell as it was.", "A label such as Te1 counts that element's sites, in the structure's order.", "The formation energy is relative to bcc Na, tetragonal In, trigonal Te and O₂ molecules.", "Our list of phases has no other structure of this formula, so none was compared.", "The gap in r²SCAN is typically 20 to 30% too narrow, by our tests."], "structure": {"cell": {"a": 8.314, "b": 13.644, "c": 10.667}, "sites": [["Na", "8c", 0.1072, 0.1423, 0.2675], ["In", "8c", 0.2055, 0.0136, 0.0031], ["Te", "8c", 0.0305, 0.0813, 0.7183], ["Te", "8c", 0.1529, 0.745, 0.0176], ["O", "8c", 0.001, 0.5134, 0.6269], ["O", "8c", 0.0989, 0.7329, 0.6837], ["O", "8c", 0.1047, 0.5325, 0.1338], ["O", "8c", 0.1594, 0.1683, 0.0463], ["O", "8c", 0.1839, 0.5555, 0.8304], ["O", "8c", 0.236, 0.1385, 0.4757]], "relaxed_in": "r²SCAN", "before_relaxation": {"source": "a measured one from the Crystallography Open Database", "space_group": "Pbca", "cell": {"a": 8.265, "b": 13.568, "c": 10.673}, "sites": [["Na", "8c", 0.1225, 0.145, 0.2648], ["In", "8c", 0.2052, 0.013, 0.0023], ["Te", "8c", 0.0307, 0.0799, 0.7187], ["Te", "8c", 0.1513, 0.7446, 0.0192], ["O", "8c", 0.0008, 0.5136, 0.6263], ["O", "8c", 0.1062, 0.7336, 0.6857], ["O", "8c", 0.1076, 0.533, 0.1338], ["O", "8c", 0.1596, 0.1678, 0.0417], ["O", "8c", 0.1824, 0.5548, 0.8313], ["O", "8c", 0.2391, 0.139, 0.4761]]}}, "values": {"formation_energy_eV_per_atom": -1.459, "energy_above_hull_meV_per_atom": 0, "cohesive_energy_eV_per_atom": 3.96, "band_gap_eV": 3.55, "gap_is_direct": true, "least_direct_gap_eV": 3.55, "density_g_per_cm3": 5.37, "volume_Å3_per_atom": 15.12, "magnetic_order": "none", "formation_energy_with_spin_orbit_eV_per_atom": -1.447, "band_gap_with_spin_orbit_eV": 3.51, "least_direct_gap_with_spin_orbit_eV": 3.51, "dimensions_of_bonding": 3, "is_polar": false, "nearest_neighbours_Å": {"Te–O": 1.85, "In–O": 2.12, "Na–O": 2.43}, "neighbours": {"Na": "8 O at 2.43 to 3.16 Å", "In": "6 O at 2.12 to 2.21 Å [InO₆ octahedron, angles 77 to 102°]", "Te1 and Te2": "3 O at 1.85 to 1.91 Å [TeO₃ trigonal pyramid]", "O1": "1 Te at 1.91 Å, 2 In at 2.18 and 2.21 Å and 1 Na at 2.75 Å", "O2": "1 Te at 1.85 Å and 2 Na at 2.47 and 3.11 Å", "O3": "1 Te at 1.90 Å, 1 In at 2.12 Å (Te–O–In 117°) and 2 Na at 2.54 and 3.16 Å", "O4 and O6": "1 Te at 1.89 to 1.90 Å, 1 In at 2.15 to 2.19 Å and 1 Na at 2.43 to 2.47 Å", "O5": "1 Te at 1.89 Å, 1 In at 2.14 Å (Te–O–In 134°) and 1 Na at 2.85 Å"}, "shortest_distances_of_other_pairs_Å": {"Na–Te": 3.26, "Na–In": 3.42, "In–In": 3.44}, "lowest_mixture_of_other_formulas": [{"formula": "In2(TeO3)3", "space_group": "Pnma", "share_of_atoms": 0.7, "formation_energy_eV_per_atom": -1.386, "structure_is_from": "the Materials Project"}, {"formula": "Na2TeO3", "space_group": "P2_1/c", "share_of_atoms": 0.3, "formation_energy_eV_per_atom": -1.626, "structure_is_from": "the Materials Project"}], "energy_above_that_mixture_meV_per_atom": -1}, "measured": ["Measured at 298 K: a = 8.265 Å, b = 13.568 Å and c = 10.673 Å (Bae et al., Inorganic Chemistry, 2014; COD 4341254). The relaxed volume is 1.1% larger. In the measured cell, the relaxed fractional coordinates put every atom within 0.14 Å of its measured place.", "Measured: volume 14.96 Å³/atom (298 K, diffraction)."], "notes_on_the_results": {"notes": ["Through its 8 O, Na shares faces with 1 In and 1 Te, edges with 2 Na, 1 In and 1 Te, and corners with 2 In and 3 Te. Through its 6 O, In shares a face with 1 Na, edges with 1 Na and 1 In, and corners with 2 Na and 6 Te. Through its 3 O, Te1 shares a face with 1 Na, and corners with 1 Na and 4 In. Through its 3 O, Te2 shares an edge with 1 Na, and corners with 2 Na and 2 In.", "The relaxed crystal is itself among the listed phases, one from the Materials Project, and the Materials Project or the COD lists a sample in its space group.", "No moments survive from a start with parallel spins.", "The band gap is direct, at Γ."]}, "run_times": {"relaxation_and_ground_state": ["The learned potential PET-MAD, first guess at the structure, which DFT may not use (80 atoms): 17 s on 4 vCPUs (AMD EPYC).", "Our DFT code, r²SCAN single point, 3 runs (80 atoms): from 14 s (8 k-points) to 50 s (36 k-points) on 16 vCPUs, summing to 1.9 min.", "Our DFT code, r²SCAN relaxation (80 atoms, 12 k-points, 8 steps): 39 s on 16 vCPUs (AMD EPYC).", "Our DFT code, r²SCAN single point with band energies, 2 runs (80 atoms, 12 k-points): 31 s (bands at 5 k-points) and 63 s (bands at 52 k-points) on 16 vCPUs (AMD EPYC).", "Our DFT code, r²SCAN+SOC single point with band energies (80 atoms, 8 k-points, bands at 11 k-points): 93 s on 16 vCPUs (AMD EPYC).", "Together these used 92 vCPU-minutes."]}}